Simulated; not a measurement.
{"material": "AlN with Ca on 8.33% of the cation sites and Ge on 8.33% of the cation sites, stress-free", "series": ["AlN with 4 Ca on cation sites and 4 X on cation sites, in a cell of 48 formula units, stress-free: the element X changes", "AlN with 4 X on cation sites and 4 Ge on cation sites, in a cell of 48 formula units, stress-free: the element X changes", "AlN with n Ca on cation sites and n Ge on cation sites, in a cell of 48 formula units, stress-free: the number n changes"], "method": "Plane-wave PAW DFT in our DFT code, with static nuclei, in a neutral periodic cell of 48 formula units, Al40Ca4Ge4N48. Structures were searched with the learned potential PET-MAD, which also proposed the steps, and relaxed on r²SCAN+rVV10's forces at the k-point (¼, ¼, ¼). Values in r²SCAN, PBEsol and LDA are each relaxed again in that functional, on its own lattice, and HSE06's are single points on the r²SCAN+rVV10 structures. Energies, gaps and charges are taken on four k-points that include Γ, after a search for lower electronic states, which also tries spin in the main method, and in the others if the gap is narrow. A gap is between the last filled and the first empty level there, a defect's included. The smooth cutoff is centred at 570 eV, or 510 eV in HSE06. The cell's size and c/a are free, and it keeps its hexagonal or cubic shape. The cations are in one fixed quasi-random arrangement. Coordinations are Hoppe's effective ones, with their weighted bond lengths. The layered structure is the wurtzite's own cell, relaxed with each column's mean buckling held at zero, so it needn't be a minimum. Rock salt and zinc blende have a quasi-random arrangement of their own. Two cells' levels are lined up by the mean electrostatic potential at their N atoms. There is no vibrational, surface or interface energy.", "known_errors": ["The checks against measurements give mean differences, for r²SCAN+rVV10 unless another method is named. Our marks were set beforehand. A value's is in brackets, and changes between compositions or stresses have to be within 50% of their size, with 80% going the right way.", "The lattice constant a, against AlScN and GaScN films: 0.8% off on 13 values (mark 1%); the changes are 31% off; 9 of 9 go the right way. This met our marks.", "The ratio c/a, against AlScN, AlBN, GaScN and ZnMgO films: 0.9% off on 20 values (mark 1.5%); the changes are 33% off; 12 of 12 go the right way. This met our marks.", "The HSE06 gap, against AlScN, AlBN, AlYN and ZnMgO films: 12% off on 13 values (mark 10%); the changes are 39% off; 7 of 8 go the right way. This missed our marks.", "The dopant's share past which rock salt is lower than wurtzite, against where it first appears in films: 33% off on 4 values (mark 25%). This missed our marks. It's 49% against 35 to 40% in AlScN, 37% against 58% in ZnMgO, and 19% against 30% in AlCrN.", "Other dopants weren't checked, nor the effects of vacancies or strain.", "VASP's r²SCAN+rVV10 differs by 1% on 7 energies (of 339 meV per formula unit on average).", "In undoped crystals, on 33 energies (of 350 meV per formula unit on average), the differences from the RPA are 3% for r²SCAN+rVV10, 5% for r²SCAN, 9% for PBEsol, 6% for LDA and 4% for HSE06.", "A doped cell's stress-free phases are searched twice, the second time harder. So a lower form may remain.", "Another quasi-random arrangement of the dopants changed 36 energies between phases by 5% on average, and 27 meV per formula unit at most."], "energy_over_the_wurtzite_phase_meV_per_formula_unit": {"layered hexagonal (held flat)": {"r²SCAN+rVV10": 251.6, "r²SCAN": 262.2, "PBEsol": 209.1, "LDA": 205.9, "HSE06": 251.0, "methods_agree_on_the_sign": "yes"}, "rock salt": {"r²SCAN+rVV10": 350.7, "r²SCAN": 394.2, "PBEsol": 255.5, "LDA": 241.9, "HSE06": 354.5, "methods_agree_on_the_sign": "yes"}, "zinc blende": {"r²SCAN+rVV10": 31.8, "r²SCAN": 32.0, "PBEsol": 30.3, "LDA": 30.6, "HSE06": 35.6, "methods_agree_on_the_sign": "yes"}}, "lowest_of_these": {"r²SCAN+rVV10": "wurtzite", "r²SCAN": "wurtzite", "PBEsol": "wurtzite", "LDA": "wurtzite", "HSE06": "wurtzite"}, "changes": {"from": "AlN, stress-free", "the layered hexagonal (held flat) phase's energy over the wurtzite phase's, in meV per formula unit": {"r²SCAN+rVV10": 34.2, "r²SCAN": 34.8, "PBEsol": 24.4, "LDA": 24.7, "HSE06": 35.1, "methods_agree_on_the_sign": "yes"}, "the rock salt phase's energy over the wurtzite phase's, in meV per formula unit": {"r²SCAN+rVV10": 49.8, "r²SCAN": 52.0, "PBEsol": 46.8, "LDA": 47.9, "HSE06": 64.1, "methods_agree_on_the_sign": "yes"}, "the zinc blende phase's energy over the wurtzite phase's, in meV per formula unit": {"r²SCAN+rVV10": -16.1, "r²SCAN": -16.3, "PBEsol": -14.2, "LDA": -14.5, "HSE06": -16.7, "methods_agree_on_the_sign": "yes"}, "the wurtzite phase's gap, in eV": {"r²SCAN+rVV10": -1.92, "r²SCAN": -1.93, "PBEsol": -1.7, "LDA": -1.83, "HSE06": -1.77, "methods_agree_on_the_sign": "yes"}, "the wurtzite phase's last filled and first empty levels, in eV": {"HSE06": [0.84, -0.93]}}, "phases": {"wurtzite": {"search": "PET-MAD relaxed 51 starts, of which 51 kept this phase, and r²SCAN+rVV10 refined 2.", "r²SCAN+rVV10": {"a_A": 3.157, "c_A": 5.06, "c_over_a": 1.603, "mean_u": 0.3815, "least_and_most_buckling_of_a_column_A": [0.41, 0.69], "volume_per_cation_site_A3": 21.83, "by_element": {"Al": {"coordination": 3.9, "bond_A": 1.894, "bader_charge_e": 2.5}, "Ca": {"coordination": 4.0, "bond_A": 2.226, "bader_charge_e": 1.42}, "Ge": {"coordination": 3.9, "bond_A": 1.886, "bader_charge_e": 2.05}, "N": {"coordination": 3.7, "bond_A": 1.899, "bader_charge_e": -2.37}}}, "r²SCAN": {"a_A": 3.161, "c_A": 5.068}, "PBEsol": {"a_A": 3.165, "c_A": 5.067}, "LDA": {"a_A": 3.14, "c_A": 5.026}, "gap_eV": {"r²SCAN+rVV10": 2.97, "r²SCAN": 2.97, "PBEsol": 2.41, "LDA": 2.59, "HSE06": 3.86}}, "layered hexagonal (held flat)": {"r²SCAN+rVV10": {"a_A": 3.352, "c_A": 4.223, "c_over_a": 1.26, "mean_u": 0.5, "least_and_most_buckling_of_a_column_A": [0.0, 0.0], "volume_per_cation_site_A3": 20.54, "by_element": {"Al": {"coordination": 4.5, "bond_A": 1.956, "bader_charge_e": 2.52}, "Ca": {"coordination": 4.9, "bond_A": 2.207, "bader_charge_e": 1.38}, "Ge": {"coordination": 4.8, "bond_A": 1.95, "bader_charge_e": 2.12}, "N": {"coordination": 4.4, "bond_A": 1.964, "bader_charge_e": -2.39}}}, "r²SCAN": {"a_A": 3.356, "c_A": 4.23}, "PBEsol": {"a_A": 3.363, "c_A": 4.224}, "LDA": {"a_A": 3.337, "c_A": 4.184}, "gap_eV": {"r²SCAN+rVV10": 2.72, "r²SCAN": 2.72, "PBEsol": 2.18, "LDA": 2.32, "HSE06": 3.53}, "last_filled_and_first_empty_levels'_shifts_from_the_wurtzite_phase_eV": {"HSE06": [0.49, 0.16]}}, "rock salt": {"search": "PET-MAD relaxed 51 starts, of which 51 kept this phase, and r²SCAN+rVV10 refined 2.", "r²SCAN+rVV10": {"a_A": 4.124, "volume_per_cation_site_A3": 17.54, "by_element": {"Al": {"coordination": 5.8, "bond_A": 2.039, "bader_charge_e": 2.53}, "Ge": {"coordination": 5.8, "bond_A": 2.02, "bader_charge_e": 2.13}, "Ca": {"coordination": 6.0, "bond_A": 2.232, "bader_charge_e": 1.38}, "N": {"coordination": 5.7, "bond_A": 2.046, "bader_charge_e": -2.4}}}, "r²SCAN": {"a_A": 4.13}, "PBEsol": {"a_A": 4.133}, "LDA": {"a_A": 4.098}, "gap_eV": {"r²SCAN+rVV10": 3.27, "r²SCAN": 3.26, "PBEsol": 2.61, "LDA": 2.69, "HSE06": 4.05}, "last_filled_and_first_empty_levels'_shifts_from_the_wurtzite_phase_eV": {"HSE06": [0.15, 0.34]}}, "zinc blende": {"search": "PET-MAD relaxed 51 starts, of which 51 kept this phase, and r²SCAN+rVV10 refined 2.", "r²SCAN+rVV10": {"a_A": 4.439, "volume_per_cation_site_A3": 21.86, "by_element": {"Al": {"coordination": 3.9, "bond_A": 1.896, "bader_charge_e": 2.49}, "Ge": {"coordination": 3.9, "bond_A": 1.884, "bader_charge_e": 2.02}, "Ca": {"coordination": 4.0, "bond_A": 2.228, "bader_charge_e": 1.42}, "N": {"coordination": 3.8, "bond_A": 1.9, "bader_charge_e": -2.36}}}, "r²SCAN": {"a_A": 4.445}, "PBEsol": {"a_A": 4.449}, "LDA": {"a_A": 4.412}, "gap_eV": {"r²SCAN+rVV10": 2.72, "r²SCAN": 2.76, "PBEsol": 2.16, "LDA": 2.19, "HSE06": 3.45}, "last_filled_and_first_empty_levels'_shifts_from_the_wurtzite_phase_eV": {"HSE06": [0.15, -0.27]}}}, "r²SCAN+rVV10_structure_of_the_wurtzite_phase": {"cell_A": [[9.47, 0.0, 0.0], [0.0, 10.935, 0.0], [0.0, 0.0, 10.121]], "fractional_positions": {"Al": "0.0006 0.9982 0.9986; 0.1649 0.2484 0.9963; 0.0010 0.1656 0.2479; 0.1620 0.4110 0.2513; 0.9984 0.9992 0.4998; 0.1647 0.2520 0.5002; 0.9967 0.1666 0.7483; 0.1627 0.4105 0.7472; 0.0031 0.4999 0.9945; 0.1653 0.7501 0.0035; 0.9984 0.6656 0.2541; 0.1628 0.9196 0.2482; 0.9982 0.5022 0.5056; 0.1527 0.7541 0.5005; 0.9983 0.6681 0.7498; 0.1583 0.9179 0.7562; 0.3316 0.9956 0.9936; 0.4998 0.2550 0.0064; 0.3312 0.1696 0.2447; 0.4996 0.4136 0.2420; 0.4969 0.2489 0.4941; 0.3322 0.1588 0.7537; 0.3279 0.4995 0.0120; 0.4979 0.7443 0.0010; 0.5050 0.9218 0.2529; 0.5110 0.7528 0.5007; 0.5008 0.9141 0.7535; 0.8313 0.2576 0.9911; 0.6659 0.1647 0.2557; 0.6695 0.9978 0.5029; 0.8342 0.2469 0.5007; 0.6649 0.1675 0.7413; 0.8371 0.4196 0.7486; 0.6694 0.5029 0.0008; 0.8383 0.7482 0.9936; 0.8334 0.9214 0.2568; 0.6707 0.5013 0.5017; 0.8368 0.7523 0.5045; 0.6755 0.6705 0.7474; 0.8406 0.9145 0.7473", "Ca": "0.3325 0.0053 0.5010; 0.5062 0.4051 0.7586; 0.3326 0.6714 0.7524; 0.6693 0.0064 0.9865", "Ge": "0.3300 0.6659 0.2501; 0.3294 0.4943 0.4964; 0.8379 0.4148 0.2515; 0.6726 0.6689 0.2543", "N": "0.9965 0.0017 0.1880; 0.1622 0.2511 0.1844; 0.9994 0.1678 0.4369; 0.1583 0.4196 0.4367; 0.9993 0.0055 0.6878; 0.1638 0.2450 0.6906; 0.9957 0.1672 0.9393; 0.1681 0.4153 0.9398; 0.9983 0.4991 0.1891; 0.1646 0.7475 0.1953; 0.9944 0.6616 0.4387; 0.1424 0.9066 0.4275; 0.0019 0.4996 0.6919; 0.1405 0.7633 0.6817; 0.0040 0.6629 0.9421; 0.1633 0.9143 0.9485; 0.3337 0.9989 0.1925; 0.5036 0.2476 0.1938; 0.3279 0.1971 0.4234; 0.5033 0.4224 0.4362; 0.3282 0.9929 0.7215; 0.4936 0.2193 0.6724; 0.3348 0.1692 0.9457; 0.4974 0.4245 0.9839; 0.3265 0.4995 0.2040; 0.5033 0.7444 0.1953; 0.3326 0.6662 0.4405; 0.5220 0.9056 0.4328; 0.3143 0.4851 0.6708; 0.5274 0.7588 0.6794; 0.3292 0.6623 0.9758; 0.4806 0.8984 0.9383; 0.6707 0.0022 0.2081; 0.8321 0.2542 0.1878; 0.6688 0.1683 0.4419; 0.8352 0.4148 0.4366; 0.6723 0.9992 0.6977; 0.8343 0.2543 0.6867; 0.6623 0.2029 0.9231; 0.8361 0.4235 0.9402; 0.6748 0.5032 0.1952; 0.8331 0.7502 0.1903; 0.6731 0.6641 0.4363; 0.8346 0.9157 0.4448; 0.6904 0.5116 0.6811; 0.8374 0.7502 0.6894; 0.6683 0.6662 0.9419; 0.8593 0.9026 0.9299"}}, "run_times": ["one phase's search with PET-MAD, and its r²SCAN+rVV10 relaxations in our DFT code, 6 runs (96 atoms): 109 to 218 s each on 8 vCPUs (AMD EPYC, AMD EPYC 9755, Intel Xeon).", "one route's r²SCAN+rVV10 relaxations and elastic bands in our DFT code, with starts and steps from PET-MAD (96 atoms): 2,027 s on 8 vCPUs (AMD EPYC).", "r²SCAN+rVV10 single points in our DFT code, with a search for lower electronic states and Bader charges (96 atoms): 630 s on 8 vCPUs (Intel Xeon).", "the phases, bands and saddle relaxed again in r²SCAN, in our DFT code, with steps from PET-MAD (96 atoms): 759 s on 8 vCPUs (Intel Xeon).", "r²SCAN single points in our DFT code, with a search for lower electronic states (96 atoms): 108 s on 8 vCPUs (AMD EPYC).", "the phases, bands and saddle relaxed again in PBEsol, in our DFT code, with steps from PET-MAD (96 atoms): 427 s on 8 vCPUs (Intel Xeon).", "PBEsol single points in our DFT code, with a search for lower electronic states (96 atoms): 91 s on 8 vCPUs (AMD EPYC).", "the phases, bands and saddle relaxed again in LDA, in our DFT code, with steps from PET-MAD (96 atoms): 423 s on 8 vCPUs (AMD EPYC).", "LDA single points in our DFT code, with a search for lower electronic states (96 atoms): 66 s on 8 vCPUs (AMD EPYC).", "HSE06 single points in our DFT code, with a search for lower electronic states (96 atoms): 33 s on one H100."]}